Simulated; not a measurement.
{"formula": "Rb4U3Se10", "space_group": "I4/mmm", "property": "relaxed structure and formation energy", "method": {"name": "r²SCAN+rVV10", "program": "dft", "known_error": "On compounds of Pa to Cm in our tests, with or without rVV10, it missed over 50 measured formation enthalpies by 0.07 to 0.08 eV per atom and 147 volumes by 2.2% on average. Its competing phases and elements may have used any of our builds. Put on one zero, their energies agreed within 0.13 meV per atom in nine of ten, but about one magnetic run in fifty ended in another state."}, "notes": ["A learned potential took the relaxation's first steps, and DFT finished it. No distortion of lower symmetry was looked for, except any that an order of spins or orbitals brings, so the crystal may be unstable against one.", "The values with spin–orbit coupling rest on a further run, with no atom moved and the spins started along c. All the others leave it out. With Pa to Cm we haven't tested the coupling's effect on the formation energy against measurement, and it can differ much between functionals and between programs.", "The hull is built from a list of measured and predicted phases of these elements, in the same method. Most of those were relaxed by a learned potential and then loosely by DFT, which in a few left the potential's cell as it was.", "In our tests the cohesive energies of Th to Cm missed by up to 1 eV per atom.", "The states at the Fermi level are averaged over about 0.1 eV.", "A label such as Rb1 counts that element's sites, in the structure's order.", "The formation energy is relative to bcc Rb, α-U and trigonal Se.", "Our list of phases has no other structure of this formula, so none was compared.", "A partly filled 5f shell has several states in r²SCAN, and a calculation can end in one that is up to 0.1 eV per atom above the lowest, with another gap and another ranking of the magnetic orders.", "The moments on uranium are the spins alone, without the orbital moment, which opposes the spin and is usually as large or larger. The real moments on uranium, and their order, may be quite different, or they may vanish.", "Uranium has no stable isotope, so this crystal is radioactive.", "r²SCAN puts the filled 5f levels of uranium too high and the empty ones too low, which can close a gap.", "r²SCAN+rVV10 can give a metal moments that are too large, or that the real one lacks, and can choose the wrong order."], "caution": "Some of these results are doubtful; see the notes after them.", "structure": {"cell": {"a": 5.438, "c": 38.611}, "sites": [["Rb", "4e", 0, 0, 0.2977], ["Rb", "4e", 0, 0, 0.4297], ["U", "2a", 0, 0, 0], ["U", "4e", 0, 0, 0.1415], ["Se", "4c", 0, 0.5, 0], ["Se", "4e", 0, 0, 0.0695], ["Se", "4e", 0, 0, 0.2089], ["Se", "8g", 0, 0.5, 0.1377]], "relaxed_in": "r²SCAN+rVV10", "before_relaxation": {"source": "a calculated one from the Alexandria database", "space_group": "I4/mmm", "cell": {"a": 5.469, "c": 39.159}, "sites": [["Rb", "4e", 0, 0, 0.2971], ["Rb", "4e", 0, 0, 0.4307], ["U", "2a", 0, 0, 0], ["U", "4e", 0, 0, 0.1403], ["Se", "4c", 0, 0.5, 0], ["Se", "4e", 0, 0, 0.0696], ["Se", "4e", 0, 0, 0.2067], ["Se", "8g", 0, 0.5, 0.1381]]}}, "values": {"formation_energy_eV_per_atom": -1.375, "energy_above_hull_meV_per_atom": 46, "cohesive_energy_eV_per_atom": 4.22, "band_gap_eV": 0.0, "states_at_fermi_level_per_eV_per_atom": 0.36, "unenhanced_sommerfeld_coefficient_mJ_per_K2_per_mol_of_atoms": 0.85, "density_g_per_cm3": 5.37, "volume_Å3_per_atom": 33.59, "magnetic_order": "antiferromagnetic", "kind_of_order_is_decided_in_this_method": true, "net_moment_μB_per_formula_unit": 0.0, "formation_energy_with_spin_orbit_eV_per_atom": -1.39, "band_gap_with_spin_orbit_eV": 0.0, "states_at_fermi_level_with_spin_orbit_per_eV_per_atom": 0.69, "dimensions_of_bonding": 3, "is_polar": false, "nearest_neighbours_Å": {"U–Se": 2.6, "Rb–Se": 3.43}, "neighbours": {"Rb1": "9 Se (1 at 3.43, 4 at 3.69 and 4 at 3.85 Å)", "Rb2": "12 Se (4 at 3.76, 4 at 3.84 and 4 at 3.85 Å) [RbSe₁₂ cuboctahedron]", "U1 and U2": "6 Se at 2.60 to 2.78 Å [USe₆ octahedron, angles 87 to 93°]", "Se1, Se2 and Se4": "2 U at 2.68 to 2.78 Å (174 to 180° apart) and 4 Rb at 3.69 to 3.85 Å", "Se3": "1 U at 2.60 Å and 5 Rb (1 at 3.43 and 4 at 3.85 Å)"}, "lowest_mixture_of_other_formulas": [{"formula": "RbU2Se6", "space_group": "Immm", "share_of_atoms": 0.529, "formation_energy_eV_per_atom": -1.368, "structure_is_by_analogy": true}, {"formula": "Rb3USe4", "space_group": "P2/c", "share_of_atoms": 0.471, "formation_energy_eV_per_atom": -1.481, "structure_is_from": "Alexandria"}], "energy_above_that_mixture_meV_per_atom": 46}, "notes_on_the_results": {"notes": ["Through its 6 Se, U1 shares corners with 6 U (U–Se–U 180°). Through its 6 Se, U2 shares corners with 5 U (U–Se–U 174 to 180°). That count leaves out Rb.", "The relaxed crystal is itself among the listed phases, one from Alexandria.", "Against the structure on which the magnetic orders were first compared, the lowest one's relaxation shifts atoms by up to 0.04 Å.", "Spin–orbit coupling's change in the states at the Fermi level is so large that it may come from a sharp peak in the density of states, and is then unreliable."]}, "run_times": {"relaxation_and_ground_state": ["The learned potential PET-OMat, first guess at the structure, which DFT may not use (17 atoms): 6 s on 4 vCPUs (AMD EPYC).", "r²SCAN+rVV10 single point, 2 runs (17 atoms): 2.0 min (81 k-points, light settings) and 2.5 min (25 k-points, spin-polarised) on 4 vCPUs (Intel Xeon).", "r²SCAN+rVV10 single point, 15 runs (spin-polarised): from 41 s (17 atoms, 81 k-points, light settings) to 5.9 min (17 atoms, 243 k-points) on 16 vCPUs, summing to 30 min.", "r²SCAN+rVV10 single point (34 atoms, 80 k-points, spin-polarised): 7.9 min on 32 vCPUs (Intel Xeon).", "r²SCAN+rVV10 relaxation, 7 runs (spin-polarised): from 2.6 min (17 atoms, 81 k-points, 4 steps) to 16 min (34 atoms, 100 k-points, 5 steps) on 16 vCPUs (Intel Xeon), summing to 53 min.", "r²SCAN+rVV10 relaxation (34 atoms, 80 k-points, spin-polarised, 6 steps): 27 min on 32 vCPUs (Intel Xeon).", "r²SCAN+rVV10 single point, 5 runs (34 atoms, spin-polarised): from 59 s (50 k-points, light settings) to 2.1 min (100 k-points) on 16 vCPUs (Intel Xeon), summing to 6.8 min.", "r²SCAN+rVV10 single point with band energies (34 atoms, 80 k-points, bands at 60 k-points, spin-polarised): 3.3 min on 16 vCPUs (Intel Xeon).", "r²SCAN+rVV10 single point with density of states (34 atoms, 20 k-points, 160-point k-mesh for the density of states, spin-polarised): 72 s on 16 vCPUs (Intel Xeon).", "r²SCAN+rVV10+SOC single point with density of states (34 atoms, 20 k-points, 160-point k-mesh for the density of states): 3.8 min on 16 vCPUs (Intel Xeon).", "Together these used 45 vCPU-hours."]}}